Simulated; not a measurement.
{"series": "A molecule breaks one of a surface atom's bonds (the etchant: HF; the proton's relay: MeOH; the surface: amorphous SiO₂ with 4.1 OH per nm²; the site: 1; the atom's end groups at first: F; the kind of bond: one to the solid; the earlier steps' gas: HF)", "what_changes": "the number of earlier steps on that atom", "about": "These values are gathered from the members' own records, and the series may have further members that aren't given here. A pair of members is compared in the methods that have both. The methods disagree on it if two put it in opposite orders, each by more than any stated margin, and it's otherwise too close to tell if one is within that margin. Signs are counted likewise. A percentage is null where the mean size is within the margin. Agreement between methods doesn't show that they're right.", "quantities": [{"quantity": "the barrier from the lowest earlier minimum on the surface to the saddle, in eV", "methods_and_checks": ["Plane-wave PAW DFT on slabs in VASP 6.6.1, with no zero-point terms. A learned potential proposed the structures, r²SCAN+rVV10 converged them, and any other method is a single point on those. Where 17 saddles from the same search were set against experiments, mostly for small molecules on silicon and metals, r²SCAN+rVV10's energy from the gas was off by 0.38 eV on average (70% of their mean size), and too low in 16. Against seven measured activation energies of eliminations from silanes, halodisilanes and germanes in the gas, r²SCAN+rVV10 with zero-point terms was off by 0.18 eV on average (8%), and missed our mark on the changes between like reactions (0.28 eV off, or about 100% of their mean size). On those molecules ωB97M-V (7%) and CCSD(T) (5%) met our marks. The highest step of one atom's removal didn't predict the measured activation energies of eight whole etches of Si and SiO₂, and missed our mark. Three of those, all by halogens or their atoms, had a stage for which no path to a stable product was found, and the other five were off by 0.8 eV on average (about 80%). These checks, and any counts of repeated searches, are from calculations in our DFT code, another code. The quickest 26 of 28 steps that were searched afresh in both codes had the same sort of outcome, though in one a search found only a part of the path. Their r²SCAN+rVV10 barriers and other energies differed by a mean 0.018 eV (under 2%), and by at most 0.05 eV but for two reaction energies (0.13 and 0.28 eV), whose searches probably found different products. The other 2 weren't compared. RPBE has no dispersion term, so can put a state that dispersion binds, as it does a large adsorbed molecule, far too high. The methods' agreement is therefore also counted without it. A value “on a cluster” is a hybrid's on the slab, corrected to the named method on a cluster that is cut from it, and so isn't independent of that hybrid's."]}, {"quantity": "the largest rise on the whole way from the reactants to the products, any desorption included, in eV", "methods_and_checks": ["Plane-wave PAW DFT on slabs in VASP 6.6.1, with no zero-point terms. A learned potential proposed the structures, r²SCAN+rVV10 converged them, and any other method is a single point on those. Where 17 saddles from the same search were set against experiments, mostly for small molecules on silicon and metals, r²SCAN+rVV10's energy from the gas was off by 0.38 eV on average (70% of their mean size), and too low in 16. Against seven measured activation energies of eliminations from silanes, halodisilanes and germanes in the gas, r²SCAN+rVV10 with zero-point terms was off by 0.18 eV on average (8%), and missed our mark on the changes between like reactions (0.28 eV off, or about 100% of their mean size). On those molecules ωB97M-V (7%) and CCSD(T) (5%) met our marks. The highest step of one atom's removal didn't predict the measured activation energies of eight whole etches of Si and SiO₂, and missed our mark. Three of those, all by halogens or their atoms, had a stage for which no path to a stable product was found, and the other five were off by 0.8 eV on average (about 80%). These checks, and any counts of repeated searches, are from calculations in our DFT code, another code. The quickest 26 of 28 steps that were searched afresh in both codes had the same sort of outcome, though in one a search found only a part of the path. Their r²SCAN+rVV10 barriers and other energies differed by a mean 0.018 eV (under 2%), and by at most 0.05 eV but for two reaction energies (0.13 and 0.28 eV), whose searches probably found different products. The other 2 weren't compared. RPBE has no dispersion term, so can put a state that dispersion binds, as it does a large adsorbed molecule, far too high. The methods' agreement is therefore also counted without it. A value “on a cluster” is a hybrid's on the slab, corrected to the named method on a cluster that is cut from it, and so isn't independent of that hybrid's."]}, {"quantity": "the saddle's energy from the gas, in eV", "methods_and_checks": ["Plane-wave PAW DFT on slabs in VASP 6.6.1, with no zero-point terms. A learned potential proposed the structures, r²SCAN+rVV10 converged them, and any other method is a single point on those. Where 17 saddles from the same search were set against experiments, mostly for small molecules on silicon and metals, r²SCAN+rVV10's energy from the gas was off by 0.38 eV on average (70% of their mean size), and too low in 16. Against seven measured activation energies of eliminations from silanes, halodisilanes and germanes in the gas, r²SCAN+rVV10 with zero-point terms was off by 0.18 eV on average (8%), and missed our mark on the changes between like reactions (0.28 eV off, or about 100% of their mean size). On those molecules ωB97M-V (7%) and CCSD(T) (5%) met our marks. The highest step of one atom's removal didn't predict the measured activation energies of eight whole etches of Si and SiO₂, and missed our mark. Three of those, all by halogens or their atoms, had a stage for which no path to a stable product was found, and the other five were off by 0.8 eV on average (about 80%). These checks, and any counts of repeated searches, are from calculations in our DFT code, another code. The quickest 26 of 28 steps that were searched afresh in both codes had the same sort of outcome, though in one a search found only a part of the path. Their r²SCAN+rVV10 barriers and other energies differed by a mean 0.018 eV (under 2%), and by at most 0.05 eV but for two reaction energies (0.13 and 0.28 eV), whose searches probably found different products. The other 2 weren't compared. RPBE has no dispersion term, so can put a state that dispersion binds, as it does a large adsorbed molecule, far too high. The methods' agreement is therefore also counted without it. A value “on a cluster” is a hybrid's on the slab, corrected to the named method on a cluster that is cut from it, and so isn't independent of that hybrid's."]}, {"quantity": "the adsorption energy, in eV", "methods_and_checks": ["Plane-wave PAW DFT on slabs in VASP 6.6.1, with no zero-point terms. A learned potential proposed the structures, r²SCAN+rVV10 converged them, and any other method is a single point on those. Where 17 saddles from the same search were set against experiments, mostly for small molecules on silicon and metals, r²SCAN+rVV10's energy from the gas was off by 0.38 eV on average (70% of their mean size), and too low in 16. Against seven measured activation energies of eliminations from silanes, halodisilanes and germanes in the gas, r²SCAN+rVV10 with zero-point terms was off by 0.18 eV on average (8%), and missed our mark on the changes between like reactions (0.28 eV off, or about 100% of their mean size). On those molecules ωB97M-V (7%) and CCSD(T) (5%) met our marks. The highest step of one atom's removal didn't predict the measured activation energies of eight whole etches of Si and SiO₂, and missed our mark. Three of those, all by halogens or their atoms, had a stage for which no path to a stable product was found, and the other five were off by 0.8 eV on average (about 80%). These checks, and any counts of repeated searches, are from calculations in our DFT code, another code. The quickest 26 of 28 steps that were searched afresh in both codes had the same sort of outcome, though in one a search found only a part of the path. Their r²SCAN+rVV10 barriers and other energies differed by a mean 0.018 eV (under 2%), and by at most 0.05 eV but for two reaction energies (0.13 and 0.28 eV), whose searches probably found different products. The other 2 weren't compared. RPBE has no dispersion term, so can put a state that dispersion binds, as it does a large adsorbed molecule, far too high. The methods' agreement is therefore also counted without it. A value “on a cluster” is a hybrid's on the slab, corrected to the named method on a cluster that is cut from it, and so isn't independent of that hybrid's."], "members": [{"member": "0, (*O)₃SiF, bond to *O (a back bond)", "note": "Its own record lists a doubt. It counts from a form of the surface 0.25 eV below the prepared one.", "r²SCAN+rVV10": -1.4, "CCSD(T) on a cluster": -1.18, "HSE06-D3(BJ)": -1.26, "rev-vdW-DF2": -1.32, "RPBE": -0.39, "ωB97M-V on a cluster": -1.22}, {"member": "1, (*O)₂SiF₂, bond to *O (a back bond)", "note": "Its own record lists a doubt.", "r²SCAN+rVV10": -1.63, "CCSD(T) on a cluster": -1.46, "HSE06-D3(BJ)": -1.54, "rev-vdW-DF2": -1.58, "RPBE": -0.75, "ωB97M-V on a cluster": -1.5}, {"member": "2, (*O)SiF₃, bond to *O (a back bond)", "note": "Its own record lists a doubt. Its path starts with one bond already parted, for which no saddle was located.", "r²SCAN+rVV10": -1.4, "CCSD(T) on a cluster": -1.17, "HSE06-D3(BJ)": -1.22, "rev-vdW-DF2": -1.26, "RPBE": -0.4, "ωB97M-V on a cluster": -1.22}], "agreement": {"margin": 0.03, "all methods but CCSD(T) on a cluster and RPBE and ωB97M-V on a cluster": {"on_each_member's_sign": {"agree": 3, "disagree": 0}, "on_each_pair's_order": {"agree": 2, "disagree": 0, "too_close_to_tell": 1}}, "all methods": {"on_each_member's_sign": {"agree": 3, "disagree": 0}, "on_each_pair's_order": {"agree": 2, "disagree": 0, "too_close_to_tell": 1}}, "HSE06-D3(BJ) against r²SCAN+rVV10": {"on_each_member's_sign": {"agree": 3, "disagree": 0}, "on_each_pair's_order": {"agree": 2, "disagree": 0, "too_close_to_tell": 1}, "mean_difference": 0.137, "mean_absolute_difference_as_percent_of_the_mean_size": 9.3, "mean_absolute_difference_in_changes_between_members_as_percent_of_their_mean_size": 39.1}, "rev-vdW-DF2 against r²SCAN+rVV10": {"on_each_member's_sign": {"agree": 3, "disagree": 0}, "on_each_pair's_order": {"agree": 2, "disagree": 0, "too_close_to_tell": 1}, "mean_difference": 0.09, "mean_absolute_difference_as_percent_of_the_mean_size": 6.1, "mean_absolute_difference_in_changes_between_members_as_percent_of_their_mean_size": 39.1}, "CCSD(T) on a cluster against r²SCAN+rVV10": {"on_each_member's_sign": {"agree": 3, "disagree": 0}, "on_each_pair's_order": {"agree": 2, "disagree": 0, "too_close_to_tell": 1}, "mean_difference": 0.207, "mean_absolute_difference_as_percent_of_the_mean_size": 14.0, "mean_absolute_difference_in_changes_between_members_as_percent_of_their_mean_size": 26.1}, "RPBE against r²SCAN+rVV10": {"on_each_member's_sign": {"agree": 3, "disagree": 0}, "on_each_pair's_order": {"agree": 2, "disagree": 0, "too_close_to_tell": 1}, "mean_difference": 0.963, "mean_absolute_difference_as_percent_of_the_mean_size": 65.2, "mean_absolute_difference_in_changes_between_members_as_percent_of_their_mean_size": 56.5}, "ωB97M-V on a cluster against r²SCAN+rVV10": {"on_each_member's_sign": {"agree": 3, "disagree": 0}, "on_each_pair's_order": {"agree": 2, "disagree": 0, "too_close_to_tell": 1}, "mean_difference": 0.163, "mean_absolute_difference_as_percent_of_the_mean_size": 11.1, "mean_absolute_difference_in_changes_between_members_as_percent_of_their_mean_size": 21.7}}}, {"quantity": "the reaction energy, in eV", "methods_and_checks": ["Plane-wave PAW DFT on slabs in VASP 6.6.1, with no zero-point terms. A learned potential proposed the structures, r²SCAN+rVV10 converged them, and any other method is a single point on those. Where 17 saddles from the same search were set against experiments, mostly for small molecules on silicon and metals, r²SCAN+rVV10's energy from the gas was off by 0.38 eV on average (70% of their mean size), and too low in 16. Against seven measured activation energies of eliminations from silanes, halodisilanes and germanes in the gas, r²SCAN+rVV10 with zero-point terms was off by 0.18 eV on average (8%), and missed our mark on the changes between like reactions (0.28 eV off, or about 100% of their mean size). On those molecules ωB97M-V (7%) and CCSD(T) (5%) met our marks. The highest step of one atom's removal didn't predict the measured activation energies of eight whole etches of Si and SiO₂, and missed our mark. Three of those, all by halogens or their atoms, had a stage for which no path to a stable product was found, and the other five were off by 0.8 eV on average (about 80%). These checks, and any counts of repeated searches, are from calculations in our DFT code, another code. The quickest 26 of 28 steps that were searched afresh in both codes had the same sort of outcome, though in one a search found only a part of the path. Their r²SCAN+rVV10 barriers and other energies differed by a mean 0.018 eV (under 2%), and by at most 0.05 eV but for two reaction energies (0.13 and 0.28 eV), whose searches probably found different products. The other 2 weren't compared. RPBE has no dispersion term, so can put a state that dispersion binds, as it does a large adsorbed molecule, far too high. The methods' agreement is therefore also counted without it. A value “on a cluster” is a hybrid's on the slab, corrected to the named method on a cluster that is cut from it, and so isn't independent of that hybrid's."], "members": [{"member": "0, (*O)₃SiF, bond to *O (a back bond)", "note": "Its own record lists a doubt. It counts from a form of the surface 0.25 eV below the prepared one.", "r²SCAN+rVV10": -1.38, "CCSD(T) on a cluster": -1.28, "HSE06-D3(BJ)": -1.3, "rev-vdW-DF2": -1.29, "RPBE": -1.24, "ωB97M-V on a cluster": -1.29}, {"member": "1, (*O)₂SiF₂, bond to *O (a back bond)", "note": "Its own record lists a doubt.", "r²SCAN+rVV10": -0.66, "CCSD(T) on a cluster": -0.56, "HSE06-D3(BJ)": -0.56, "rev-vdW-DF2": -0.6, "RPBE": -0.46, "ωB97M-V on a cluster": -0.59}, {"member": "2, (*O)SiF₃, bond to *O (a back bond)", "note": "Its own record lists a doubt. It's to the lowest product found. The path's own is +0.11 eV in r²SCAN+rVV10.", "r²SCAN+rVV10": -0.2, "HSE06-D3(BJ)": -0.15, "rev-vdW-DF2": -0.24, "RPBE": -0.49}], "agreement": {"margin": 0.03, "all methods but CCSD(T) on a cluster and RPBE and ωB97M-V on a cluster": {"on_each_member's_sign": {"agree": 3, "disagree": 0}, "on_each_pair's_order": {"agree": 3, "disagree": 0}}, "all methods": {"on_each_member's_sign": {"agree": 3, "disagree": 0}, "on_each_pair's_order": {"agree": 2, "disagree": 0, "too_close_to_tell": 1}}, "HSE06-D3(BJ) against r²SCAN+rVV10": {"on_each_member's_sign": {"agree": 3, "disagree": 0}, "on_each_pair's_order": {"agree": 3, "disagree": 0}, "mean_difference": 0.0767, "mean_absolute_difference_as_percent_of_the_mean_size": 10.3, "mean_absolute_difference_in_changes_between_members_as_percent_of_their_mean_size": 4.2}, "rev-vdW-DF2 against r²SCAN+rVV10": {"on_each_member's_sign": {"agree": 3, "disagree": 0}, "on_each_pair's_order": {"agree": 3, "disagree": 0}, "mean_difference": 0.0367, "mean_absolute_difference_as_percent_of_the_mean_size": 8.5, "mean_absolute_difference_in_changes_between_members_as_percent_of_their_mean_size": 11.0}, "RPBE against r²SCAN+rVV10": {"on_each_member's_sign": {"agree": 3, "disagree": 0}, "on_each_pair's_order": {"agree": 2, "disagree": 0, "too_close_to_tell": 1}, "mean_difference": 0.0167, "mean_absolute_difference_as_percent_of_the_mean_size": 28.1, "mean_absolute_difference_in_changes_between_members_as_percent_of_their_mean_size": 41.5}, "CCSD(T) on a cluster against r²SCAN+rVV10": {"on_each_member's_sign": {"agree": 2, "disagree": 0}, "on_each_pair's_order": {"agree": 1, "disagree": 0}, "mean_difference": 0.1, "mean_absolute_difference_as_percent_of_the_mean_size": 9.8, "mean_absolute_difference_in_changes_between_members_as_percent_of_their_mean_size": 0.0}, "ωB97M-V on a cluster against r²SCAN+rVV10": {"on_each_member's_sign": {"agree": 2, "disagree": 0}, "on_each_pair's_order": {"agree": 1, "disagree": 0}, "mean_difference": 0.08, "mean_absolute_difference_as_percent_of_the_mean_size": 7.8, "mean_absolute_difference_in_changes_between_members_as_percent_of_their_mean_size": 2.8}}}]}